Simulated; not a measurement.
{"formula": "ScHf2Pt2", "space_group": "P4/mbm", "property": "optical response and colour of a metal", "method": {"name": "r²SCAN", "program": "dft", "known_error": "In our tests on 21 metals, its reflectance near 633 nm missed the measured one by 4 percentage points in the median, but by 19 to 28 in copper, TiN and AuAl₂, and in an earlier test by 38 in VN."}, "notes": ["The spectrum is that of independent particles, without local fields or spin–orbit coupling. The free electrons' damping isn't calculated, but taken as 0.1 eV. The transitions between bands are smeared by 0.1 eV, and their lifetimes, which would smooth peaks and dips, are left out.", "A reflectance is a flat surface's at normal incidence, and the colour is that of its mirror reflection in daylight. They and ε are means over polarisations. The film is free-standing and has that mean ε, and the sunlight is AM1.5G. The sphere is far smaller than the wavelength, and a value for a range is a mean over photon energy.", "The lowest plasmon is taken as the first energy at which ε₁ rises through zero with an ε₂ under 2, or under 5 if that zero is sharp. The strongest peak of energy loss can lie far higher. Over 8 eV ε₁ often grazes zero, so the plasmon can be many eV wide, and another zero could have counted. Its energy hasn't been tested against measurement."], "values": {"unscreened_plasma_energy_of_free_electrons_eV": 2.89, "polarisation_of_plasmon_and_onset": "none, as they are those of the mean ε", "lowest_plasmon_eV": 14.7, "interband_onset_eV": null, "reflectance_percent": {"450 nm": 47, "550 nm": 55, "633 nm": 57, "650 nm": 57}, "permittivity_at_633_nm": {"ε1": -4.1, "ε2": 20}, "interband_ε2": {"0.5 eV": 78, "0.75 eV": 43, "1 eV": 43, "1.25 eV": 37, "1.5 eV": 28, "2 eV": 19, "3 eV": 8.6, "5 eV": 11}, "plasmonic_quality_−ε1/ε2_at_633_nm": 0.21, "colour_CIELAB": {"L*": 79, "a*": -2, "b*": 8, "C*": 8}, "sunlight_absorbed_by_an_opaque_piece_percent": 42, "daylight_through_a_10_nm_film_percent": 26, "width_of_hyperbolic_range_eV": 0.0, "absorption_of_a_small_sphere_in_water_um2_per_um3": {"400 to 700 nm": 19, "700 to 1350 nm": 4.7}, "mean_interband_ε2_from_800_to_2500_nm": 42}, "structure": {"cell": {"a": 7.583, "c": 3.389}, "sites": [["Sc", "2a", 0, 0, 0], ["Hf", "4h", 0.1651, 0.6651, 0.5], ["Pt", "4g", 0.3662, 0.8662, 0]], "relaxed_in": "r²SCAN", "starting_structure": "a calculated one from the Alexandria database"}, "ground_state": {"method": "r²SCAN", "program": "dft", "energy_above_hull_meV_per_atom": 105, "magnetic_order": "none"}, "notes_on_the_results": {"notes": ["The mean ε₁ first rises through zero at 0.77 eV, but with an ε₂ of 45 that is too damped to count as a plasmon. The lowest zero that is sharp, or has little loss, is the plasmon at 14.70 eV.", "Up to 8 eV, the mean ε₂ of the transitions between bands has a local peak of 14 at 4.6 eV. It is already over 1 at 0.3 eV, the lowest energy that is looked at, so no onset is given. A clear window, in which it stays under 1 just above the plasmon, is looked for only where the plasmon lies under 5 eV.", "At 633 nm, by axis, ε is −0.69 + 17i across c and −11 + 25i along c. Depending on the polarisation, it reflects 52% across c and 66% along c, a contrast of 15 points by the unrounded values.", "Between 0.5 and 5 eV, a small sphere of it in water absorbs with its most prominent peak at 3.12 eV, where its cross-section for each volume is 32 μm² per μm³ and ε is −2.0 + 6.6i for the polarisation that absorbs most. By 5 eV that cross-section has risen further, to 50. The sphere's plasmon needs ε₁ near −3.5 and a small ε₂.", "From 7.27 eV to 8 eV, the highest that is looked at, ε₁ is negative for one polarisation and positive for another, and that is the widest of several such stretches. But to count as hyperbolic it has to be larger in size than ε₂ in both, and no such range is 0.05 eV wide. Within that stretch it comes nearest at 7.88 eV, where ε is 0.68 + 6.0i across c and −1.2 + 6.1i along c."]}, "run_times": {"this_property": ["r²SCAN single point with independent-particle optics (10 atoms, 288 k-points, 144-point k-mesh for the optics, 209 bands, k·p interpolation between the k-points): 5.8 min on 4 vCPUs (Intel Xeon)."]}}